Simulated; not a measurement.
{"formula": "CsNb4Br11", "space_group": "Pmma", "property": "point defect", "of": {"defect": "Cs vacancy"}, "method": {"name": "r²SCAN+rVV10 supercell at one k-point, searched from several starting structures in PBEsol, corrected for its size, and set against HSE06's band edges", "program": "VASP 6.6.1, with our DFT code for the band edges and the permittivity, and pydefect 0.10.1 for the correction"}, "notes": ["Charges from +3 to −1 were calculated, in a supercell of 64 atoms whose images lie 10.1 Å apart. There, at one mean-value k-point, away from Γ, VASP relaxed eleven defect structures with PBEsol, and then, with r²SCAN+rVV10, the best at each charge that the defect held. A relaxation stops, often at its first step in the second functional, once it is predicted to gain under 4 meV more in the first or 8 meV in the second, and that gain is counted. One that runs out of steps may have up to 50 meV left. The size correction (after Kumagai and Oba) uses a static permittivity of 6.5 to 9.9 by axis, from our DFT code's perturbation theory with r²SCAN. That functional gives this crystal a direct gap of only 0.51 eV, so the permittivity is a rough one, from a coarse k-mesh that avoids the points of high symmetry.", "Br₂ is taken as no richer than at 1000 K and 1 bar, and all else is at 0 K."], "caution": "Some of these results are doubtful; see the notes after them.", "values": {"host_band_gap_eV": 1.09, "stable_charges": [0, -1], "further_charges_may_be_stable": true, "transition_levels": [{"charges": "0/-1", "above_valence_band_eV": null, "below_conduction_band_eV": null}], "formation_energy_with_fermi_level_at_valence_band_top_eV": {"0": null, "-1": 1.17}, "formation_energy_with_fermi_level_in_mid_gap_eV": 0.62, "growth_for_these_energies": {"favours_the_defect": "most", "chemical_potentials_from_elements_at_0_K_eV": {"Cs": -2.79}, "in_equilibrium_with": ["solid Nb₃Br₈ from the Materials Project", "solid Cs₃Nb₂Br₉ (structure by analogy)"]}, "opposite_growth": {"chemical_potentials_from_elements_at_0_K_eV": {"Cs": -2.62}, "in_equilibrium_with": ["elemental Nb", "solid Cs₃Nb₂Br₉ (structure by analogy)"], "adds_to_formation_energy_eV": 0.17}}, "structure": {"cell": {"a": 16.961, "b": 7.289, "c": 7.014}, "sites": [["Cs", "2e", 0.25, 0, 0.4954], ["Nb", "4g", 0, 0.2934, 0], ["Nb", "4j", 0.1388, 0.5, 0.8787], ["Br", "2f", 0.25, 0.5, 0.584], ["Br", "4i", 0.0849, 0, 0.1379], ["Br", "4j", 0.0873, 0.5, 0.2224], ["Br", "4k", 0.25, 0.2623, 0.0137], ["Br", "8l", 0.0778, 0.245, 0.6777]], "relaxed_in": "r²SCAN+rVV10", "starting_structure": "a measured one from the Crystallography Open Database"}, "ground_state": {"method": "r²SCAN+rVV10", "program": "our DFT code", "energy_above_hull_meV_per_atom": 0, "magnetic_order": "none"}, "notes_on_the_results": {"notes": ["Aligned by the mean electrostatic potential, HSE06's valence-band top lies 0.35 eV below r²SCAN+rVV10's, and its conduction-band bottom 0.29 eV above r²SCAN+rVV10's, whose gap is 0.46 eV with the supercell's settings. Unless it is said below, a deep level stays put while those edges move, so its depth changes by that edge's shift.", "The level (0/−1) isn't settled: at a charge of 0, no state was found that holds its hole, but with a calculated band mass of 2.8 free-electron masses that would be bound too tightly for a hydrogen-like model. It isn't known whether the defect can turn positive.", "At a charge of −1, its 12 nearest Br (at first 3.66 to 4.11 Å away) move by under 0.05 Å on average.", "These further numbers aren't settled. With a calculated band mass of 2.8 free-electron masses, a hydrogen-like model would bind the hole at a charge of 0 by roughly 0.63 eV, though it doesn't hold for so tight an orbit.", "These numbers aren't settled, and are only for information. With the Fermi level at the valence-band top, the formation energy came out at 0.92 eV or less at a charge of 0. A bound isn't a run's energy, but that of the next charge with a weakly bound carrier added.", "The remaining notes are on the crystal's structure and ground state.", "In r²SCAN+rVV10, a gap as narrow as this crystal's is often half the real one, or less."], "on_the_method": {"known_error": "This sort of defect wasn't checked systematically, but donors' levels deeper than 0.1 eV were 0.4 eV from measured ones on average, and anion vacancies' 0.6 eV; formation energies were 0.5 eV off for Schottky and Frenkel pairs, nearly all in halides, and a like calculation of neutral oxygen vacancies was 0.8 eV off."}}, "run_times": {"this_property": ["Our DFT code, r²SCAN single point (32 atoms, 12 k-points): 16 s on 4 vCPUs (AMD EPYC).", "Our DFT code, r²SCAN single point (32 atoms, 60 k-points): 17 s on 16 vCPUs (AMD EPYC).", "Our DFT code, r²SCAN single point with band energies, 3 runs (32 atoms): from 9 s (24 k-points, bands at 4 k-points) to 27 s (36 k-points, bands at 39 k-points) on 16 vCPUs (AMD EPYC), summing to 58 s.", "Our DFT code, HSE06 single point with band energies (32 atoms, 12 k-points, bands at 2 k-points): 3.6 min on 32 vCPUs (AMD EPYC).", "Our DFT code, r²SCAN DFPT permittivity and Born charges with their ground state (32 atoms, 12 k-points): 12 min on 16 vCPUs (Intel Xeon).", "Our DFT code, r²SCAN DFPT Γ-point phonons with their ground state (32 atoms, 12 k-points): 86 min on 16 vCPUs (AMD EPYC).", "pydefect, finite-size charge corrections, 10 runs: 2 to 3 s each on 4 vCPUs, summing to 24 s.", "Its runs, timed or not, include those on the perfect crystal, and any on an element, but not those behind its hull of competing phases."]}}